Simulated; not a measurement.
{"formula": "Na3BiO3", "space_group": "I-43m", "property": "Seebeck coefficient against doping and temperature", "of": {"carriers": "electrons"}, "method": {"name": "Boltzmann equation at a constant relaxation time, on HSE06's bands with spin–orbit coupling, as our own script fitted them to its levels and r²SCAN's", "program": "The DFT code and BoltzTraP2 26.3.1", "known_error": "In our only tests with gaps over 1 eV in r²SCAN, on three oxides and TiCoSb, whose gaps reach 2.2 eV, it fell short of all 14 measured coefficients, typically by a third."}, "notes": ["BoltzTraP2 interpolated the bands from 23 k-points that symmetry leaves distinct, and misses further points near the edges by about 3 meV.", "Each mass is that of one parabolic band with as many electrons and the same conductivity or Seebeck coefficient.", "While one sign of carrier conducts, the coefficient depends on how the relaxation time changes with energy, and not on its length. The second set of values has scattering in proportion to the density of states, which in doped crystals missed measurements by more, nearly always falling short, and sometimes had the wrong sign.", "The highest power factor is sought among the dopings of 10¹⁷ to 10²¹ per cm³ that give the coefficient the carriers' own sign, and leave the Fermi level within 0.5 eV of the gap.", "Doping only moves the Fermi level in the static crystal's bands, which is crude at 10²¹ per cm³. Phonon drag and polarons are left out, and whether the crystal can be so doped or so heated isn't calculated.", "The remaining notes are on the crystal's structure and ground state.", "With spin–orbit coupling a gap in r²SCAN is usually too narrow, so it needn't be nearer the real one than the gap without."], "caution": "Some of these results are doubtful; see the notes after them.", "values": {"net_doping_per_cm3": [1e+18, 1e+19, 1e+20, 1e+21], "seebeck_coefficient_microvolt_per_K": {"300 K": [-723, -524, -326, -120], "600 K": [-744, -546, -347, -138], "900 K": [-766, -568, -369, -166]}, "seebeck_coefficient_with_scattering_by_density_of_states_microvolt_per_K": {"300 K": [-710, -512, -318, -151], "600 K": [-782, -585, -387, -190], "900 K": [-831, -633, -435, -240]}, "conductivity_over_relaxation_time_1e18_per_ohm_m_s": {"300 K": [0.0029, 0.029, 0.29, 2.4], "600 K": [0.0019, 0.019, 0.18, 1.6], "900 K": [0.0014, 0.014, 0.14, 1.2]}, "fermi_level_above_the_conduction_band_bottom_eV": {"300 K": [-0.17, -0.11, -0.05, 0.02], "600 K": [-0.38, -0.26, -0.14, -0.01], "900 K": [-0.6, -0.42, -0.24, -0.04]}, "conductivity_mass_in_electron_masses": {"300 K": [9.6, 9.6, 9.8, 12], "600 K": [15, 15, 15, 18], "900 K": [20, 20, 21, 24]}, "seebeck_mass_in_electron_masses": {"300 K": [5.9, 5.9, 5.8, 4.5], "600 K": [3.5, 3.5, 3.4, 2.7], "900 K": [2.8, 2.8, 2.7, 2.4]}, "highest_power_factor_over_relaxation_time_1e10_W_per_m_K2_s": {"300 K": 4.5, "600 K": 3.6, "900 K": 3.4}, "doping_at_that_power_factor_per_cm3": {"300 K": 4e+20, "600 K": 5e+20, "900 K": 7e+20}, "seebeck_coefficient_at_that_power_factor_microvolt_per_K": {"300 K": -195, "600 K": -203, "900 K": -200}, "gap_of_these_bands_eV": 3.94}, "structure": {"cell": {"a": 9.606}, "sites": [["Na", "24g", 0.1229, 0.1229, 0.4021], ["Bi", "8c", 0.3575, 0.3575, 0.3575], ["O", "24g", 0.1289, 0.1289, 0.6436]], "relaxed_in": "r²SCAN", "starting_structure": "a calculated one from the Materials Project"}, "ground_state": {"method": "r²SCAN", "program": "dft", "energy_above_hull_meV_per_atom": 0, "magnetic_order": "none"}, "notes_on_the_results": {"notes": ["The electrons are so heavy that they may hop rather than move in bands, which the calculation assumes.", "The bands are r²SCAN's, corrected by a fit to HSE06's own levels at 25 k-points. Near the edges the fit misses a point that is left out of it by about 3 meV, on average.", "The bands have a gap of 3.94 eV, against a gap of 3.26 eV in r²SCAN with spin–orbit coupling.", "Within 0.3 eV of their bottom, the conduction bands have minima at P (2 valleys, 0.01 eV higher), at H (one valley, in one spin–orbit branch, 0.02 eV higher), at H (one valley, shared by 3 bands of one spin, 0.21 eV higher), at H (one valley, in one spin–orbit branch, 0.24 eV higher) and further off at other points. Valleys with a barrier of under 15 meV between them count as one. Where the coupling parts the spins, a valley that is named for a point may lie beside it.", "The remaining notes are on the crystal's structure and ground state.", "Learned potentials relaxed some other structures of this formula and put them higher, and DFT didn't calculate them, so one may still be lower.", "Without spin–orbit coupling, a wide gap in r²SCAN of an oxide of Bi is typically within about 10% of the measured edge of absorption."]}, "run_times": {"this_property": ["r²SCAN+SOC single point with band energies, 3 runs (28 atoms, 3×3×3 k-mesh): from 17 s (bands at 10 k-points) to 2.2 min (bands at 53 k-points) on 16 vCPUs (Intel Xeon), summing to 2.8 min.", "Gaussian-process model of a hybrid's correction to the bands, 3 runs: 1 s each on 4 vCPUs (AMD EPYC), summing to 3 s.", "HSE06+SOC single point with band energies, 3 runs (28 atoms, 2×2×2 k-mesh, light settings): from 2.2 min (bands at 4 k-points) to 3.3 min (bands at 9 k-points) on 32 vCPUs (Intel Xeon), summing to 8.6 min.", "BoltzTraP2, band interpolation and Boltzmann transport (28 atoms, 40 bands, 23 irreducible k-points): 5 s on 4 vCPUs (AMD EPYC).", "BoltzTraP2, band interpolation and search for valleys (28 atoms, 40 bands, 23 irreducible k-points): 2 s on 4 vCPUs (AMD EPYC).", "Together these used 5.4 vCPU-hours."]}}